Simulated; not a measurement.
{"formula": "Nb2Ni2Au", "space_group": "P4/mbm", "property": "orbital make-up of the electronic states", "method": {"name": "r²SCAN, with Löwdin's projections of the states", "program": "our DFT code", "known_error": "In our tests on 61 crystals, our DFT code and VASP agreed within 0.05 eV on a centre and 1 point on a share nine times in ten, but another choice of orbitals often changes a share by 10 to 60% of itself, and typically moves a centre by 0.1 eV, or by 0.3 for an early metal's d and 0.7 for a metal's p."}, "notes": ["Our DFT code projects the states on free atoms' orbitals, made orthogonal by Löwdin's method, and our own script averages over energy, so counts and shares are approximate.", "A shell's centre is the mean energy of the middle 80% of its filled states, over all its element's atoms, and its marks are the means around their 10% and 90% points. Its count includes its share of the bonds, so a formally empty shell has one too.", "Energies are from the Fermi level, and states are counted down to −12 eV, or −17 for Nb 4d. A shell may have gaps between its marks, so its centre is a mean and needn't be a level. Weight in a distant band can pull a mark far out, and the centre too.", "Densities of states are of both spins, and are converged to about 5%, except beside narrow peaks and in dips. Those at the Fermi level are averaged over about 0.1 eV, so beside a steep edge they take in its tail.", "The rest of the states lies in shells that aren't named, such as most elements' outer s, or in no orbital, as between the atoms. Most metals' empty p shells aren't projected on, so their neighbours' counts and shares take in part of that weight.", "These states are calculated without spin–orbit coupling, which would split Au 5d."], "structure": {"cell": {"a": 6.757, "c": 3.238}, "sites": [["Nb", "4g", 0.1727, 0.6727, 0], ["Ni", "4h", 0.3742, 0.8742, 0.5], ["Au", "2b", 0, 0, 0.5]], "relaxed_in": "r²SCAN", "starting_structure": "a calculated one from the Alexandria database"}, "values": {"filled_shells": {"Nb 4d": {"electrons_per_atom": 4.4, "centre_eV": -2.74, "lower_mark_eV": -5.7, "upper_mark_eV": -0.4}, "Ni 3d": {"electrons_per_atom": 8.7, "centre_eV": -2.68, "lower_mark_eV": -4.2, "upper_mark_eV": -1.3}, "Au 5d": {"electrons_per_atom": 9.5, "centre_eV": -5.32, "lower_mark_eV": -6.2, "upper_mark_eV": -2.9}}, "states_at_the_fermi_level_per_eV_per_atom": 0.78, "mean_states_per_eV_per_atom_in_ranges_from_the_fermi_level": {"−1.5 to 0 eV": 0.8, "−0.3 to 0 eV": 0.92, "0 to 0.3 eV": 1.22, "0 to 1.5 eV": 0.8}, "shares_at_the_fermi_level_percent": {"Nb 4d": 57, "Ni 3d": 22, "Au 5d": 5, "the rest": 16}, "states_at_the_fermi_level_per_eV_per_atom_of_its_element": {"Nb 4d": 1.11, "Ni 3d": 0.44, "Au 5d": 0.2}}, "ground_state": {"method": "r²SCAN", "program": "our DFT code", "energy_above_hull_meV_per_atom": 52, "magnetic_order": "none"}, "notes_on_the_results": {"notes": ["Within 1.5 eV of the Fermi level the density of states, per eV and atom and averaged over about 0.1 eV, is highest (1.44) at +0.20 eV. It stays above half of that from −0.33 to +0.53 eV. Within 1.5 eV of the Fermi level it is lowest (0.30) at +0.70 eV."]}, "run_times": {"this_property": ["Our DFT code, r²SCAN single point with density of states (10 atoms, 396 k-points, 2,000-point k-mesh for the density of states): 16 s on 16 vCPUs (AMD EPYC)."]}}